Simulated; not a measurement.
{"formula": "Tl2SrTe2", "space_group": "R-3m", "property": "refractive index and optical absorption", "method": {"name": "r²SCAN with spin–orbit coupling, by independent particles, with the shift that would give HSE06's gap without the coupling, and without excitons, local fields or phonons", "program": "dft", "known_error": "In our tests it missed 15 measured gaps of compounds of Tl, Pb or Bi by 0.4 eV on average, mostly too low, and eight refractive indices were 4% too high."}, "notes": ["Each transition is smeared by 0.1 eV, which limits how well an onset is placed.", "The remaining notes are on the crystal's structure and ground state.", "The gap in r²SCAN+rVV10 is typically 20 to 30% too narrow, by our tests.", "With spin–orbit coupling a gap in r²SCAN+rVV10 is usually too narrow, so it needn't be nearer the real one than the gap without."], "caution": "Some of these results are doubtful; see the notes after them.", "structure": {"cell": {"a": 4.721, "c": 27.992}, "sites": [["Tl", "6c", 0, 0, 0.2033], ["Sr", "3a", 0, 0, 0], ["Te", "6c", 0, 0, 0.402]], "relaxed_in": "r²SCAN+rVV10", "starting_structure": "a calculated one from the Alexandria database"}, "values": {"refractive_index_at_long_wavelengths": 3.09, "electronic_permittivity": 9.58, "refractive_index_at_589_nm": 3.81, "refractive_index_at_589_nm_by_polarisation": {"across c": 3.89, "along c": 3.64}, "birefringence_at_long_wavelengths": 0.156, "birefringence_at_589_nm": 0.251, "abbe_number": null, "onset_of_direct_absorption_at_1_per_μm_eV": 1.54, "onset_above_band_gap_eV": 0.25, "onset_of_direct_absorption_at_10_per_μm_eV": 2.27, "direct_absorption_at_589_nm_per_μm": 6.6, "efficiency_of_an_ideal_solar_cell_0.5_μm_thick_by_direct_absorption_percent": 25.4}, "ground_state": {"method": "r²SCAN+rVV10", "program": "dft", "energy_above_hull_meV_per_atom": 27, "magnetic_order": "none"}, "notes_on_the_results": {"notes": ["Every transition is moved up by 0.14 eV, which without the coupling would make the least direct gap 1.97 eV, as in HSE06. The coupling narrows r²SCAN's least direct gap by 0.57 eV, to 1.25 eV, which the shift makes 1.39 eV. It narrows r²SCAN's band gap by 0.21 eV, and the same change turns the 1.49 eV in HSE06 into 1.28 eV.", "Some polarisation reaches 1 per μm at 1.49 eV, and at 1.80 eV all of them do, a spread of 0.31 eV. By axis, it is first reached at 1.49 eV across c and 1.80 eV along c.", "Up to 8 eV, the mean ε₂, smoothed by 0.1 eV, has a peak of 20 at 3.5 eV.", "Light of 589 nm lies above the direct gap, so the index there is the real part of a complex one, which we haven't tested and which can change fast with the wavelength. The mean index rises by 0.3668 from 656 to 486 nm, for an Abbe number of 7.7, which doesn't count, since the crystal absorbs at or near those wavelengths.", "Sunlight (AM1.5G) offers 36.2 mA/cm² above the band gap of 1.28 eV, of which a film 500 nm thick on a mirror, with no reflection at its front, absorbs 28.1 by direct transitions. With only the radiative loss of a perfect absorber with that gap, a film's efficiency would be 25.4%.", "Without the coupling, by the same functional and shift, absorption would reach 1 per μm at 2.35 eV, which is 0.86 eV above its band gap of 1.49 eV; at 589 nm the absorption would be 0.15 per μm and the index 3.55; a film's efficiency would be 10.2%."]}, "run_times": {"this_property": ["r²SCAN single point, 2 runs (5 atoms): 4 s (50 k-points) and 5 s (256 k-points) on 4 vCPUs (AMD EPYC 9R45).", "r²SCAN single point with band energies, 2 runs (5 atoms, 50 k-points): 10 s (bands at 57 k-points) and 13 s (bands at 39 k-points) on 4 vCPUs (Intel Xeon).", "HSE06 single point with band energies (5 atoms, 100 k-points, bands at 4 k-points): 17 s on 16 vCPUs (AMD EPYC).", "r²SCAN+SOC single point with band energies (5 atoms, 50 k-points, with a search for the band edges over many further k-points): 12 s on 16 vCPUs (Intel Xeon).", "r²SCAN+SOC single point with independent-particle optics (5 atoms, 81 k-points, 10,125-point k-mesh for the optics, 142 bands): 8.2 min on 16 vCPUs (Intel Xeon).", "r²SCAN single point with independent-particle optics (5 atoms, 81 k-points, 10,125-point k-mesh for the optics, 71 bands): 36 s on 16 vCPUs (AMD EPYC).", "r²SCAN single point with independent-particle optics (5 atoms, 100 k-points, 71 bands, k·p interpolation between the k-points): 24 s on 4 vCPUs (Intel Xeon).", "Together these used 2.6 vCPU-hours."]}}